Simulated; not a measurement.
{"formula": "Ba2InZrO6", "space_group": "Fm-3m", "property": "optical response and colour of a metal", "method": {"name": "r²SCAN", "program": "dft", "known_error": "In our tests on 21 metals, its reflectance near 633 nm missed the measured one by 4 percentage points in the median, but by 19 to 28 in copper, TiN and AuAl₂, and in an earlier test by 38 in VN."}, "notes": ["The spectrum is that of independent particles, without local fields or spin–orbit coupling. The free electrons' damping isn't calculated, but taken as 0.1 eV. The transitions between bands are smeared by 0.1 eV, and their lifetimes, which would smooth peaks and dips, are left out.", "A reflectance is a flat surface's at normal incidence, and the colour is that of its mirror reflection in daylight. They and ε are means over polarisations. The film is free-standing and has that mean ε, and the sunlight is AM1.5G. The sphere is far smaller than the wavelength, and a value for a range is a mean over photon energy. The dip is the lowest clear local minimum from 390 to 750 nm, and its place is only rough.", "These are the figures of the magnetic order that is given, and can change much with that order. The plasma energy and colour can be far off if the moments are false.", "The lowest plasmon is taken as the first energy at which ε₁ rises through zero with an ε₂ under 2, or under 5 if that zero is sharp. The strongest peak of energy loss can lie far higher.", "The remaining notes are on the crystal's structure and ground state.", "r²SCAN can give a metal moments that are too large, or that the real one lacks, and can choose the wrong order."], "caution": "The crystal's structure or ground state is in some doubt; see the notes after the results.", "values": {"unscreened_plasma_energy_of_free_electrons_eV": 2.15, "lowest_plasmon_eV": 1.38, "interband_onset_eV": null, "width_of_clear_window_above_plasmon_eV": 4.44, "reflectance_percent": {"450 nm": 8, "550 nm": 4, "633 nm": 4, "650 nm": 3}, "permittivity_at_633_nm": {"ε1": 2.2, "ε2": 0.25}, "dip_in_reflectance": {"wavelength_nm": 730, "reflectance_percent": 0}, "interband_ε2": {"0.5 eV": 6.0, "0.75 eV": 1.8, "1 eV": 2.1, "1.25 eV": 0.48, "1.5 eV": 0.58, "2 eV": 0.28, "3 eV": 0.05, "5 eV": 0.0}, "colour_CIELAB": {"L*": 26, "a*": 2, "b*": -12, "C*": 12}, "sunlight_absorbed_by_an_opaque_piece_percent": 76, "daylight_through_a_10_nm_film_percent": 97, "absorption_of_a_small_sphere_in_water_um2_per_um3": {"400 to 700 nm": 1.0, "700 to 1350 nm": 20}, "mean_interband_ε2_from_800_to_2500_nm": 1.7}, "structure": {"cell": {"a": 8.451}, "sites": [["Ba", "8c", 0.25, 0.25, 0.25], ["In", "4a", 0, 0, 0], ["Zr", "4b", 0.5, 0.5, 0.5], ["O", "24e", 0.2538, 0, 0]], "relaxed_in": "r²SCAN", "starting_structure": "a calculated one from the Materials Project"}, "ground_state": {"method": "r²SCAN", "program": "dft", "energy_above_hull_meV_per_atom": 67, "magnetic_order": "ferromagnetic"}, "notes_on_the_results": {"notes": ["With the transitions between bands, the lowest plasmon lies at 1.38 eV, where the mean ε₁ rises through zero and ε₂, with the free electrons' part, is 0.64.", "Up to 8 eV, the mean ε₂ of the transitions between bands has local peaks of 0.45 at 2.1 eV and 7.4 at 6.7 eV. It is already over 1 at 0.3 eV, the lowest energy that is looked at, so no onset is given. But it falls under 1 higher up. Counting only energies below 5 eV, it stays there longest from 1.15 eV, and that stretch ends at 5.82 eV. It stays under 1 from the plasmon up to 5.82 eV, which is a clear window of 4.44 eV.", "Between 0.5 and 5 eV, a small sphere of it in water absorbs with its most prominent peak at 1.12 eV, where its cross-section for each volume is 56 μm² per μm³ and ε is −2.6 + 1.6i. The sphere's plasmon needs ε₁ near −3.5 and a small ε₂.", "The remaining notes are on the crystal's structure and ground state.", "The crystal's carriers and moments are those of holes in its anions' p bands. A functional without exact exchange spreads such holes too far, and so can a hybrid on the same symmetric structure. A real crystal would probably trap them, on single anions or in bonds between two, and not be a magnetic metal."]}, "run_times": {"this_property": ["r²SCAN single point with independent-particle optics (10 atoms, 9×9×9 k-mesh, 103 bands, k·p interpolation between the k-points, spin-polarised): 75 s on 4 vCPUs (AMD EPYC)."]}}